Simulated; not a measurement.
{"formula": "C14H12ClNO", "space_group": "Pc", "property": "electric field gradients and quadrupole couplings", "method": {"name": "r²SCAN+rVV10", "program": "dft", "known_error": "In our tests on 74 crystals, 83 quadrupole couplings of various elements lay typically 10% from the measured ones, and within 25% four times in five, though small ones can be far off."}, "notes": ["The gradients are for atoms at rest. Vzz is the tensor's principal value of largest size. A coupling is the size of eQVzz/h, for the isotope's tabulated quadrupole moment Q (Stone, IAEA, INDC(NDS)-0833, 2021). A site's number counts its element's sites in the structure's order.", "Our tests had no ²H, and no ¹⁴N in a molecule. Where water or a CH₃, NH₃ or NH₄ group turns, a measured coupling is an average, and can be far smaller.", "The remaining notes are on the crystal's structure and ground state.", "In a crystal of molecules, the gap in r²SCAN+rVV10 was typically 35 to 45% narrower than by G₀W₀ in our tests."], "caution": "Some of these results are doubtful; see the notes after them.", "values": {"sites": {"C1": {"Vzz_1e21_V_per_m2": 2.9, "asymmetry": 0.06}, "C2": {"Vzz_1e21_V_per_m2": 2.9, "asymmetry": 0.14}, "C3": {"Vzz_1e21_V_per_m2": 2.65, "asymmetry": 0.22}, "C4": {"Vzz_1e21_V_per_m2": -2.62, "asymmetry": 0.39}, "C5": {"Vzz_1e21_V_per_m2": 3.56, "asymmetry": 0.22}, "C6": {"Vzz_1e21_V_per_m2": 1.58, "asymmetry": 0.23}, "C7": {"Vzz_1e21_V_per_m2": -3.31, "asymmetry": 0.3}, "C8": {"Vzz_1e21_V_per_m2": 2.68, "asymmetry": 0.06}, "C9": {"Vzz_1e21_V_per_m2": 2.16, "asymmetry": 0.14}, "C10": {"Vzz_1e21_V_per_m2": 3.36, "asymmetry": 0.87}, "C11": {"Vzz_1e21_V_per_m2": 2.89, "asymmetry": 0.21}, "C12": {"Vzz_1e21_V_per_m2": 0.57, "asymmetry": 0.44}, "C13": {"Vzz_1e21_V_per_m2": 2.87, "asymmetry": 0.34}, "C14": {"Vzz_1e21_V_per_m2": 2.61, "asymmetry": 0.23}, "H1": {"Vzz_1e21_V_per_m2": 2.84, "asymmetry": 0.06, "isotope": "2H", "quadrupole_coupling_size_MHz": 0.197, "highest_NQR_line_MHz": 0.15}, "H2": {"Vzz_1e21_V_per_m2": 2.84, "asymmetry": 0.07, "isotope": "2H", "quadrupole_coupling_size_MHz": 0.196, "highest_NQR_line_MHz": 0.151}, "H3": {"Vzz_1e21_V_per_m2": 2.02, "asymmetry": 0.28, "isotope": "2H", "quadrupole_coupling_size_MHz": 0.14, "highest_NQR_line_MHz": 0.115}, "H4": {"Vzz_1e21_V_per_m2": 2.6, "asymmetry": 0.07, "isotope": "2H", "quadrupole_coupling_size_MHz": 0.179, "highest_NQR_line_MHz": 0.138}, "H5": {"Vzz_1e21_V_per_m2": 2.83, "asymmetry": 0.07, "isotope": "2H", "quadrupole_coupling_size_MHz": 0.196, "highest_NQR_line_MHz": 0.15}, "H6": {"Vzz_1e21_V_per_m2": 2.86, "asymmetry": 0.06, "isotope": "2H", "quadrupole_coupling_size_MHz": 0.198, "highest_NQR_line_MHz": 0.151}, "H7": {"Vzz_1e21_V_per_m2": 2.89, "asymmetry": 0.06, "isotope": "2H", "quadrupole_coupling_size_MHz": 0.2, "highest_NQR_line_MHz": 0.153}, "H8": {"Vzz_1e21_V_per_m2": 2.75, "asymmetry": 0.03, "isotope": "2H", "quadrupole_coupling_size_MHz": 0.19, "highest_NQR_line_MHz": 0.144}, "H9": {"Vzz_1e21_V_per_m2": 2.78, "asymmetry": 0.04, "isotope": "2H", "quadrupole_coupling_size_MHz": 0.192, "highest_NQR_line_MHz": 0.146}, "H10": {"Vzz_1e21_V_per_m2": 2.8, "asymmetry": 0.03, "isotope": "2H", "quadrupole_coupling_size_MHz": 0.193, "highest_NQR_line_MHz": 0.147}, "H11": {"Vzz_1e21_V_per_m2": 2.88, "asymmetry": 0.07, "isotope": "2H", "quadrupole_coupling_size_MHz": 0.199, "highest_NQR_line_MHz": 0.152}, "H12": {"Vzz_1e21_V_per_m2": 2.83, "asymmetry": 0.06, "isotope": "2H", "quadrupole_coupling_size_MHz": 0.195, "highest_NQR_line_MHz": 0.15}, "O": {"Vzz_1e21_V_per_m2": 13.2, "asymmetry": 0.41, "isotope": "17O", "quadrupole_coupling_size_MHz": 8.2, "highest_NQR_line_MHz": 2.38}, "N": {"Vzz_1e21_V_per_m2": -7.38, "asymmetry": 0.07, "isotope": "14N", "quadrupole_coupling_size_MHz": 3.65, "highest_NQR_line_MHz": 2.8}, "Cl": {"Vzz_1e21_V_per_m2": 34.8, "asymmetry": 0.09, "Vzz_axis": "towards a neighbouring C", "isotope": "35Cl", "quadrupole_coupling_size_MHz": 68.8, "highest_NQR_line_MHz": 34.5}}}, "structure": {"cell": {"a": 13.714, "b": 6.735, "c": 6.026, "beta": 95.99}, "sites": [["C", "2a", 0, 0.1689, 0], ["C", "2a", 0.0162, 0.3295, 0.4263], ["C", "2a", 0.0917, 0.1874, 0.1189], ["C", "2a", 0.1006, 0.2694, 0.3336], ["C", "2a", 0.2709, 0.3097, 0.3731], ["C", "2a", 0.3652, 0.2864, 0.5005], ["C", "2a", 0.3724, 0.2133, 0.7222], ["C", "2a", 0.4512, 0.322, 0.3997], ["C", "2a", 0.4647, 0.1743, 0.8346], ["C", "2a", 0.5414, 0.2826, 0.5149], ["C", "2a", 0.5489, 0.2086, 0.7321], ["C", "2a", 0.8168, 0.2069, 0.9591], ["C", "2a", 0.9152, 0.2311, 0.0896], ["C", "2a", 0.9251, 0.3122, 0.3042], ["H", "2a", 0.0232, 0.3918, 0.593], ["H", "2a", 0.1562, 0.1321, 0.0495], ["H", "2a", 0.2343, 0.2139, 0.7107], ["H", "2a", 0.2699, 0.3465, 0.196], ["H", "2a", 0.446, 0.3776, 0.2301], ["H", "2a", 0.4694, 0.1147, 1.0022], ["H", "2a", 0.6202, 0.1765, 0.8195], ["H", "2a", 0.7852, 0.061, -0.0105], ["H", "2a", 0.7651, 0.3194, 1.0047], ["H", "2a", 0.8222, 0.2179, 0.78], ["H", "2a", 0.8604, 0.3627, 0.3775], ["H", "2a", 0.9939, 0.1031, 0.8349], ["O", "2a", 0.2923, 0.1798, 0.8249], ["N", "2a", 0.191, 0.2801, 0.4643], ["Cl", "2a", 0.6472, 0.316, 0.3829]], "relaxed_in": "r²SCAN+rVV10", "starting_structure": "a measured one from the Crystallography Open Database"}, "ground_state": {"method": "r²SCAN+rVV10", "program": "dft", "energy_above_hull_meV_per_atom": 226, "magnetic_order": "none"}, "notes_on_the_results": {"notes": ["Among the atoms of Cl, Vzz lies along 2 different directions.", "By Löwdin's projections, Cl's p orbital along the axis of Vzz holds 1.28 electrons, and the two across it 1.94 each on average. These counts move charge from anions to cations, so they compare only between sites with like neighbours, and to about 0.03 electron. In our tests such counts followed large changes of a gradient, but not always those of about 10%.", "Where the asymmetry is near 1, Vzz's sign and axis say little.", "The remaining notes are on the crystal's structure and ground state.", "Its volume ends 7% smaller than in the measured structure from which it began. The calculation leaves out thermal and zero-point expansion."]}, "run_times": {"this_property": ["r²SCAN+rVV10 single point with electric field gradients (58 atoms, 72 k-points): 23 s on 16 vCPUs (AMD EPYC).", "r²SCAN+rVV10 single point (58 atoms, 72 k-points): 33 s on 16 vCPUs (AMD EPYC).", "Together these used 15 vCPU-minutes."]}}